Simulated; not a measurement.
{"formula": "SrCaTeSe", "space_group": "R3m", "property": "self-trapping of a carrier as a small polaron", "of": {"carrier": "electron"}, "method": {"name": "r²SCAN+rVV10 supercell at one k-point, searched from several distortions in PBEsol, with the carrier's self-interaction avoided by taking its energy from an orbital of the distorted, neutral cell and its forces from a run with a twentieth of it", "program": "VASP 6.6.1, with our DFT code for the permittivities", "known_error": "In 34 cases in oxides and halides, of which only three were free holes, it agreed with measurement on whether a carrier traps itself."}, "notes": ["A starting distortion around a single atom was calculated for Ca and Sr, and for no other element.", "The values leave out spin–orbit coupling.", "The remaining notes are on the crystal's structure and ground state.", "The gap in r²SCAN+rVV10 is typically 20 to 30% too narrow, by our tests.", "With spin–orbit coupling a gap in r²SCAN+rVV10 is usually too narrow, so it needn't be nearer the real one than the gap without."], "values": {"trapping_energy_eV": 0.0}, "structure": {"cell": {"a": 4.442, "c": 21.86}, "sites": [["Sr", "3a", 0, 0, 0], ["Ca", "3a", 0, 0, 0.4895], ["Te", "3a", 0, 0, 0.2401], ["Se", "3a", 0, 0, 0.7486]], "relaxed_in": "r²SCAN+rVV10", "starting_structure": "a calculated one from the Alexandria database"}, "ground_state": {"method": "r²SCAN+rVV10", "program": "our DFT code", "energy_above_hull_meV_per_atom": 42, "magnetic_order": "none"}, "notes_on_the_results": {"notes": ["The supercell has 48 atoms, and its images lie 11.8 Å apart. In that cell, at one mean-value k-point, away from Γ, VASP relaxed two starting distortions with PBEsol, in which none bound the electron, and then the likeliest of them with r²SCAN+rVV10. In r²SCAN+rVV10, at that k-point, the undistorted cell's lowest empty orbital is 42% on Ca, 39% on Sr, 12% on Te and 7% on Se, counting only what lies within spheres about the atoms, which would miss much of it if it is s-like.", "No self-trapped electron was found. From the likeliest starting structure it spread too far to count as localised in both functionals, even when the forces that it exerts on the atoms were artificially increased. So the trapping energy is given as 0. A large polaron, wider than the cell, isn't ruled out."]}, "run_times": {"this_property": ["Our DFT code, r²SCAN single point, 2 runs (4 atoms): 6 s (108 k-points) and 10 s (338 k-points) on 4 vCPUs (AMD EPYC).", "Our DFT code, r²SCAN single point with band energies, 2 runs (4 atoms, 108 k-points): 8 s (bands at 8 k-points) and 13 s (bands at 69 k-points) on 4 vCPUs (AMD EPYC).", "Our DFT code, r²SCAN DFPT Γ-point phonons, permittivity and Born charges with their ground state (4 atoms, 108 k-points, further k-points of its own for the field's response): 47 s on 4 vCPUs (AMD EPYC)."]}}